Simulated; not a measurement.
{"formula": "CaMoO3", "space_group": "P-1", "property": "Bader charges", "method": {"name": "r²SCAN+U (U = 2.7 eV on Mo), with Bader's analysis of the density", "program": "our DFT code", "known_error": "In our tests on over 100 crystals, our DFT code's and VASP's mean charges of an element differed by 0.01 e in the median, and by about 0.3 e at most, in perchlorates, where our DFT code's match a calculation with all the electrons."}, "notes": ["Sites are numbered by element in the order of the structure's list, and are given only where an element's atoms differ by 0.05 e or more.", "A Bader charge is not an oxidation state: in a salt it's usually smaller, and in an alloy it also counts how the atoms share the space.", "Our own script averages the atoms' charges, and gives any maximum of the density on a bond between two like atoms of a non-metal or metalloid to those atoms.", "The remaining notes are on the crystal's structure and ground state.", "The gap in r²SCAN+U may be too narrow, but a U on Mo or W can also open a gap in a crystal that is really a metal.", "r²SCAN+U can choose the wrong magnetic order, or give one to a crystal that really has none."], "structure": {"cell": {"a": 5.436, "b": 5.628, "c": 7.87, "alpha": 89.78, "beta": 89.83, "gamma": 88.64}, "sites": [["Ca", "2i", 0.004, 0.5478, 0.2513], ["Ca", "2i", 0.4813, 0.0569, 0.2499], ["Mo", "1a", 0, 0, 0], ["Mo", "1b", 0, 0, 0.5], ["Mo", "1e", 0.5, 0.5, 0], ["Mo", "1h", 0.5, 0.5, 0.5], ["O", "2i", 0.102, 0.0376, 0.7547], ["O", "2i", 0.1924, 0.2905, 0.0524], ["O", "2i", 0.195, 0.2906, 0.4503], ["O", "2i", 0.2871, 0.8069, 0.046], ["O", "2i", 0.2978, 0.7947, 0.4474], ["O", "2i", 0.4074, 0.5384, 0.7438]], "relaxed_in": "r²SCAN+U (U = 2.7 eV on Mo)", "starting_structure": "a calculated one from the Materials Project"}, "values": {"mean_charges_e": {"Ca": 1.6, "Mo": 2.32, "O": -1.31}, "charges_of_unlike_sites_e": {"Mo1": 2.6, "Mo2": 2.33, "Mo3": 2.03, "Mo4": 2.34, "O1": -1.31, "O2": -1.32, "O3": -1.32, "O4": -1.27, "O5": -1.3, "O6": -1.33}, "mean_basin_volumes_Å3": {"Ca": 11.5, "Mo": 10.5, "O": 12.7}}, "ground_state": {"method": "r²SCAN+U", "program": "our DFT code", "energy_above_hull_meV_per_atom": 0, "magnetic_order": "antiferromagnetic"}, "run_times": {"this_property": ["Our DFT code, r²SCAN+U single point with Bader charges (40 atoms, 90 k-points, spin-polarised): 3.0 min on 16 vCPUs (AMD EPYC)."]}}